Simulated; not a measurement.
{"formula": "Rb2LaCu3F12", "space_group": "R-3m", "property": "magnetic ordering temperature, exchange couplings and magnons", "method": {"name": "r²SCAN linear response, with a classical Monte Carlo", "program": "The DFT code and UppASD 6.0.2", "known_error": "Our tests had too few crystals with such spins to give its error, but a weak ferromagnet's temperature can be over ten times too high."}, "notes": ["These values belong to the calculated collinear order, which may well not be the real one, and another order would have others.", "The spins are turned slightly, with all the electrons free to relax, and the energy is mapped on E = −Σ J e·e over pairs of unit vectors, so a positive J favours parallel spins.", "The response is on a k-mesh of 98 points, with 192 empty bands and a smearing of 0.05 eV.", "The Curie–Weiss temperature is much rougher than an ordering temperature, and can have the wrong sign where couplings compete.", "An element's sites are numbered as they come in the structure.", "The remaining notes are on the crystal's structure and ground state.", "Without a U, r²SCAN can turn an insulating oxide or halide with moments into a metal.", "r²SCAN can give a metal moments that are too large, or that the real one lacks, and can choose the wrong order."], "caution": "Some of these results are doubtful; see the notes after them.", "values": {"curie_temperature_K": null}, "structure": {"cell": {"a": 7.58, "c": 16.031}, "sites": [["Rb", "6c", 0, 0, 0.3935], ["La", "3a", 0, 0, 0], ["Cu", "9d", 0.5, 0, 0.5], ["F", "18h", 0.1216, 0.8784, 0.1446], ["F", "18h", 0.155, 0.845, 0.7165]], "relaxed_in": "r²SCAN", "starting_structure": "a calculated one from the Alexandria database"}, "ground_state": {"method": "r²SCAN", "program": "dft", "energy_above_hull_meV_per_atom": 33, "magnetic_order": "ferromagnetic", "kind_of_order_is_decided_in_this_method": false}, "notes_on_the_results": {"notes": ["This response gave KCuF₃ over four times its measured temperature, so for a fluoride with spins on Cu none of the figures below is given as a value.", "In this calculation it is an insulator, with a gap of 0.20 eV. That is judged on a k-mesh, between whose points so narrow a gap may close. Its spins are Cu 1.33 μB, with what they induce around them. The moment on F1 (0.10 μB) counts as induced, and not as a spin.", "The chief couplings in meV, each with the first atom's number of such neighbours: Cu–Cu +13.8 (4 at 3.79 Å), +0.09 (4 at 5.77 Å), −0.39 (4 at 6.56 Å), −0.49 (4 at 7.58 Å), −0.30 (2 at 7.58 Å).", "All of one atom's couplings add up to: Cu +50.8 meV. The model fades them out between 7 and 14 Å, and each sum is of the faded ones, though the chief couplings are given whole.", "In the model this order is stable against every small turn, so no spiral, canting or other order lies lower.", "In a classical Monte Carlo (UppASD) it orders at 81 K, against 196 K in mean field. In one direction its order has next to no stiffness, since its layers or chains are hardly coupled or since couplings cancel, and a lone layer or chain of such spins never quite orders. So the Monte Carlo's figure is only an estimate: the temperature at which the order spreads across the finite sample that was simulated, or across one of its layers. Whether and where the real crystal orders would depend on its anisotropy and on quantum fluctuations, which are left out. The Curie–Weiss temperature is +196 K for these classical spins, and would be (S + 1)/S times that for quantum spins S with the same magnons.", "Magnons, by UppASD's linear spin-wave theory without anisotropy: their band is 120 meV wide, and the stiffness D of ħω = Dq² is 64 meV Å², the geometric mean of three principal values that run from 7.4 to 190. That is an exchange stiffness A of 0.38 pJ/m.", "The remaining notes are on the crystal's structure and ground state.", "The magnetic order is undecided, since the lowest states are too close to rank with confidence."]}, "run_times": {"this_property": ["r²SCAN single point (18 atoms, 4×4×4 k-mesh, spin-polarised, light settings): 17 s on 4 vCPUs (Intel Xeon).", "r²SCAN single point with exchange couplings (18 atoms, 98 k-points, spin-polarised): 3.7 min on 16 vCPUs (Intel Xeon).", "UppASD, classical Heisenberg Monte Carlo temperature scan with the model's ground state and spin waves (3 spins and 204 couplings per cell, supercells of some thousands of spins): 32 s on 16 vCPUs (AMD EPYC).", "Together these used 69 vCPU-minutes."]}}